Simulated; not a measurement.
{"formula": "C17H11NO", "space_group": "P-1", "property": "electric field gradients and quadrupole couplings", "method": {"name": "r²SCAN+rVV10", "program": "dft", "known_error": "In our tests on 74 crystals, 83 quadrupole couplings of various elements lay typically 10% from the measured ones, and within 25% four times in five, though small ones can be far off."}, "notes": ["The gradients are for atoms at rest. Vzz is the tensor's principal value of largest size. A coupling is the size of eQVzz/h, for the isotope's tabulated quadrupole moment Q (Stone, IAEA, INDC(NDS)-0833, 2021). A site's number counts its element's sites in the structure's order.", "Our tests had no ²H, and no ¹⁴N in a molecule. Where water or a CH₃, NH₃ or NH₄ group turns, a measured coupling is an average, and can be far smaller.", "The remaining notes are on the crystal's structure and ground state.", "In a crystal of molecules, the gap in r²SCAN+rVV10 was typically 35 to 45% narrower than by G₀W₀ in our tests."], "caution": "Some of these results are doubtful; see the notes after them.", "values": {"sites": {"C1": {"Vzz_1e21_V_per_m2": 3.21, "asymmetry": 0.06}, "C2": {"Vzz_1e21_V_per_m2": 2.68, "asymmetry": 0.17}, "C3": {"Vzz_1e21_V_per_m2": 2.32, "asymmetry": 0.67}, "C4": {"Vzz_1e21_V_per_m2": 3.35, "asymmetry": 0.96}, "C5": {"Vzz_1e21_V_per_m2": 2.92, "asymmetry": 0.19}, "C6": {"Vzz_1e21_V_per_m2": 1.7, "asymmetry": 0.9}, "C7": {"Vzz_1e21_V_per_m2": 3.11, "asymmetry": 0.08}, "C8": {"Vzz_1e21_V_per_m2": 2.9, "asymmetry": 0.16}, "C9": {"Vzz_1e21_V_per_m2": 2.85, "asymmetry": 0.18}, "C10": {"Vzz_1e21_V_per_m2": 2.73, "asymmetry": 0.21}, "C11": {"Vzz_1e21_V_per_m2": 2.76, "asymmetry": 0.22}, "C12": {"Vzz_1e21_V_per_m2": 0.95, "asymmetry": 0.93}, "C13": {"Vzz_1e21_V_per_m2": 2.83, "asymmetry": 0.19}, "C14": {"Vzz_1e21_V_per_m2": 2.1, "asymmetry": 0.81}, "C15": {"Vzz_1e21_V_per_m2": -3.06, "asymmetry": 0.71}, "C16": {"Vzz_1e21_V_per_m2": 2.95, "asymmetry": 0.16}, "C17": {"Vzz_1e21_V_per_m2": -3.53, "asymmetry": 0.06}, "H1": {"Vzz_1e21_V_per_m2": 2.92, "asymmetry": 0.08, "isotope": "2H", "quadrupole_coupling_size_MHz": 0.202, "highest_NQR_line_MHz": 0.156}, "H2": {"Vzz_1e21_V_per_m2": 2.88, "asymmetry": 0.06, "isotope": "2H", "quadrupole_coupling_size_MHz": 0.199, "highest_NQR_line_MHz": 0.152}, "H3": {"Vzz_1e21_V_per_m2": 2.9, "asymmetry": 0.05, "isotope": "2H", "quadrupole_coupling_size_MHz": 0.2, "highest_NQR_line_MHz": 0.152}, "H4": {"Vzz_1e21_V_per_m2": 2.9, "asymmetry": 0.07, "isotope": "2H", "quadrupole_coupling_size_MHz": 0.201, "highest_NQR_line_MHz": 0.154}, "H5": {"Vzz_1e21_V_per_m2": 2.88, "asymmetry": 0.05, "isotope": "2H", "quadrupole_coupling_size_MHz": 0.199, "highest_NQR_line_MHz": 0.152}, "H6": {"Vzz_1e21_V_per_m2": 2.87, "asymmetry": 0.06, "isotope": "2H", "quadrupole_coupling_size_MHz": 0.198, "highest_NQR_line_MHz": 0.151}, "H7": {"Vzz_1e21_V_per_m2": 2.78, "asymmetry": 0.08, "isotope": "2H", "quadrupole_coupling_size_MHz": 0.192, "highest_NQR_line_MHz": 0.148}, "H8": {"Vzz_1e21_V_per_m2": 2.89, "asymmetry": 0.06, "isotope": "2H", "quadrupole_coupling_size_MHz": 0.2, "highest_NQR_line_MHz": 0.153}, "H9": {"Vzz_1e21_V_per_m2": 2.86, "asymmetry": 0.07, "isotope": "2H", "quadrupole_coupling_size_MHz": 0.197, "highest_NQR_line_MHz": 0.152}, "H10": {"Vzz_1e21_V_per_m2": 2.93, "asymmetry": 0.06, "isotope": "2H", "quadrupole_coupling_size_MHz": 0.202, "highest_NQR_line_MHz": 0.155}, "H11": {"Vzz_1e21_V_per_m2": 2.91, "asymmetry": 0.06, "isotope": "2H", "quadrupole_coupling_size_MHz": 0.201, "highest_NQR_line_MHz": 0.154}, "O": {"Vzz_1e21_V_per_m2": 13.9, "asymmetry": 0.11, "isotope": "17O", "quadrupole_coupling_size_MHz": 8.63, "highest_NQR_line_MHz": 2.58}, "N": {"Vzz_1e21_V_per_m2": -7.82, "asymmetry": 0.23, "Vzz_axis": "towards a neighbouring C", "isotope": "14N", "quadrupole_coupling_size_MHz": 3.87, "highest_NQR_line_MHz": 3.12}}}, "structure": {"cell": {"a": 3.819, "b": 10.686, "c": 14.723, "alpha": 74.14, "beta": 86.53, "gamma": 83.34}, "sites": [["C", "2i", 0.0243, 0.0347, 0.2071], ["C", "2i", 0.0298, 0.3965, 0.4184], ["C", "2i", 0.079, 0.3888, 0.3251], ["C", "2i", 0.0825, 0.5109, 0.752], ["C", "2i", 0.1163, 0.9366, 0.2884], ["C", "2i", 0.1145, 0.5024, 0.8452], ["C", "2i", 0.1262, 0.0156, 0.1192], ["C", "2i", 0.1768, 0.2966, 0.4917], ["C", "2i", 0.2799, 0.2796, 0.3067], ["C", "2i", 0.3068, 0.8206, 0.2823], ["C", "2i", 0.3181, 0.9002, 0.1122], ["C", "2i", 0.314, 0.3801, 0.8846], ["C", "2i", 0.3736, 0.1879, 0.4732], ["C", "2i", 0.4099, 0.8008, 0.1939], ["C", "2i", 0.3933, 0.3203, 0.8122], ["C", "2i", 0.4242, 0.1802, 0.3804], ["C", "2i", 0.4318, 0.3358, 0.9776], ["H", "2i", 0.0169, 0.5746, 0.8818], ["H", "2i", 0.0383, 0.95, 0.3575], ["H", "2i", 0.0567, 0.0925, 0.056], ["H", "2i", 0.1315, 0.5207, 0.5666], ["H", "2i", 0.1268, 0.8746, 0.7889], ["H", "2i", 0.1353, 0.303, 0.5639], ["H", "2i", 0.3251, 0.2736, 0.2344], ["H", "2i", 0.3748, 0.744, 0.3458], ["H", "2i", 0.402, 0.8879, 0.0433], ["H", "2i", 0.4199, 0.9033, 0.635], ["H", "2i", 0.4914, 0.1106, 0.5305], ["O", "2i", 0.2523, 0.4005, 0.7321], ["N", "2i", 0.4707, 0.6978, 0.9456]], "relaxed_in": "r²SCAN+rVV10", "starting_structure": "a measured one from the Crystallography Open Database"}, "ground_state": {"method": "r²SCAN+rVV10", "program": "dft", "energy_above_hull_meV_per_atom": 231, "magnetic_order": "none"}, "notes_on_the_results": {"notes": ["By Löwdin's projections, N's p orbital along the axis of Vzz holds 1.49 electrons, and the two across it 1.12 each on average. These counts move charge from anions to cations, so they compare only between sites with like neighbours, and to about 0.03 electron. In our tests such counts followed large changes of a gradient, but not always those of about 10%.", "Where the asymmetry is near 1, Vzz's sign and axis say little.", "The remaining notes are on the crystal's structure and ground state.", "Its volume ends 9% smaller than in the measured structure from which it began. The calculation leaves out thermal and zero-point expansion."]}, "run_times": {"this_property": ["r²SCAN+rVV10 single point with electric field gradients (60 atoms, 72 k-points): 26 s on 16 vCPUs (Intel Xeon).", "r²SCAN+rVV10 single point (60 atoms, 72 k-points): 48 s on 16 vCPUs (Intel Xeon).", "Together these used 20 vCPU-minutes."]}}